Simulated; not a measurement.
{"formula": "Mo2Ir2PtB5", "space_group": "Imm2", "property": "orbital make-up of the electronic states", "method": {"name": "r²SCAN, with Löwdin's projections of the states", "program": "our DFT code", "known_error": "In our tests on 61 crystals, our DFT code and VASP agreed within 0.05 eV on a centre and 1 point on a share nine times in ten, but another choice of orbitals often changes a share by 10 to 60% of itself, and typically moves a centre by 0.1 eV, or by 0.3 for an early metal's d and 0.7 for a metal's p."}, "notes": ["Our DFT code projects the states on free atoms' orbitals, made orthogonal by Löwdin's method, and our own script averages over energy, so counts and shares are approximate.", "A shell's centre is the mean energy of the middle 80% of its filled states, over all its element's atoms, and its marks are the means around their 10% and 90% points. Its count includes its share of the bonds, so a formally empty shell has one too.", "Energies are from the Fermi level, and states are counted down to −12 eV, or −17 for Mo 4d and B 2p. A shell may have gaps between its marks, so its centre is a mean and needn't be a level. Weight in a distant band can pull a mark far out, and the centre too.", "Densities of states are of both spins, and are converged to about 5%, except beside narrow peaks and in dips. Those at the Fermi level are averaged over about 0.1 eV, so beside a steep edge they take in its tail.", "The rest of the states lies in shells that aren't named, such as most elements' outer s, or in no orbital, as between the atoms. Most metals' empty p shells aren't projected on, so their neighbours' counts and shares take in part of that weight.", "These states are calculated without spin–orbit coupling, which would split Ir 5d and Pt 5d."], "values": {"filled_shells": {"Mo 4d": {"electrons_per_atom": 5.1, "centre_eV": -3.7, "lower_mark_eV": -7.8, "upper_mark_eV": -0.9}, "Ir 5d": {"electrons_per_atom": 7.8, "centre_eV": -4.04, "lower_mark_eV": -7.0, "upper_mark_eV": -1.3}, "Pt 5d": {"electrons_per_atom": 8.8, "centre_eV": -4.44, "lower_mark_eV": -6.9, "upper_mark_eV": -1.8}, "B 2p": {"electrons_per_atom": 2.4, "centre_eV": -5.2, "lower_mark_eV": -9.6, "upper_mark_eV": -1.8}}, "states_at_the_fermi_level_per_eV_per_atom": 0.41, "mean_states_per_eV_per_atom_in_ranges_from_the_fermi_level": {"−1.5 to 0 eV": 0.35, "−0.3 to 0 eV": 0.39, "0 to 0.3 eV": 0.41, "0 to 1.5 eV": 0.44}, "shares_at_the_fermi_level_percent": {"Mo 4d": 39, "Ir 5d": 31, "Pt 5d": 14, "B 2p": 11, "the rest": 5}, "states_at_the_fermi_level_per_eV_per_atom_of_its_element": {"Mo 4d": 0.79, "Ir 5d": 0.62, "Pt 5d": 0.56, "B 2p": 0.093}}, "structure": {"cell": {"a": 2.888, "b": 15.761, "c": 4.717}, "sites": [["Mo", "4d", 0, 0.3465, 0], ["Ir", "4d", 0, 0.0951, 0.0032], ["Pt", "2a", 0, 0, 0.502], ["B", "2b", 0, 0.5, 0.6404], ["B", "4d", 0, 0.2204, 0.8022], ["B", "4d", 0, 0.2211, 0.2003]], "relaxed_in": "r²SCAN", "starting_structure": "a calculated one, made by putting other elements into a structure from the Materials Project or the Crystallography Open Database and relaxing it with the learned potential PET-OMat"}, "ground_state": {"method": "r²SCAN", "program": "our DFT code", "energy_above_hull_meV_per_atom": 17, "magnetic_order": "none"}, "notes_on_the_results": {"notes": ["Within 1.5 eV of the Fermi level the density of states, per eV and atom and averaged over about 0.1 eV, is highest (0.56) at +0.85 eV. Within 1.5 eV of the Fermi level it is lowest (0.27) at the upper end of that range."]}, "run_times": {"this_property": ["Our DFT code, r²SCAN single point with density of states (10 atoms, 12×12×12 k-mesh, 23×23×23 k-mesh for the density of states): 1.9 min on 16 vCPUs (AMD EPYC)."]}}